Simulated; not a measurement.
{"formula": "MoCo3", "space_group": "P6_3/mmc", "property": "magnetocrystalline anisotropy and orbital moments", "method": {"name": "r²SCAN with spin–orbit coupling, in the projected form, by second variation, summed by tetrahedra, without the spins' canting", "program": "dft", "known_error": "On 20 ferromagnetic metals in our tests, given their measured structures and orders, it had the measured easy direction for 16 and the anisotropy constant within a factor of two for 10, but another order can reverse its sign. r²SCAN has no unique form for spins that can tilt. On 60 random magnets with small cells, in the DFT code but with smearing, older PAW data and coarser k-meshes, the spin–orbit part in its multicollinear form, which we trust less, differed from the projected form's by a median of 21%, and had the other sign for 6."}, "notes": ["The anisotropy is for 0 K, and includes the dipolar energy. We haven't tested the orbital moments against measurements.", "The remaining notes are on the crystal's structure and ground state.", "r²SCAN puts the magnetic metals Cr, Fe and Co too low in energy beside many of their compounds, so one that has been made can seem unstable, most of all where that element is among its competing phases.", "A non-collinear magnetic order, of which none was calculated, may be lower.", "r²SCAN can give a metal moments that are too large, or that the real one lacks, and can choose the wrong order."], "caution": "The crystal's structure or ground state is in some doubt; see the notes after the results.", "values": {"anisotropy_constant_MJ_per_m3": 0.3, "anisotropy_energy_meV_per_magnetic_atom": 0.029, "easy_axis": "c", "hard_axis": "[120]", "direction_is_clear_of_the_k_point_error": true, "orbital_moments_μB": {"spins along c": {"Mo": -0.004, "Co": 0.057}, "spins along a": {"Mo": 0.003, "Co": 0.052}}}, "structure": {"cell": {"a": 5.076, "c": 4.132}, "sites": [["Mo", "2c", "1/3", "2/3", 0.25], ["Co", "6h", 0.8374, 0.6748, 0.25]], "relaxed_in": "r²SCAN", "starting_structure": "a measured one from the Crystallography Open Database"}, "ground_state": {"method": "r²SCAN", "program": "dft", "energy_above_hull_meV_per_atom": 102, "magnetic_order": "antiferromagnetic"}, "notes_on_the_results": {"notes": ["In the calculated order, spins are parallel out to 2.51 Å, and opposed in 2/3 of the Co–Co pairs at 2.60 Å and in none at 3.53 Å. The real crystal's pattern can be another.", "Spin–orbit coupling is added to the collinear state by second variation. In r²SCAN the spin moments within atomic spheres are Mo ±0.06, Co ±1.27 μB.", "The easiest direction is c. Spins along a cost 0.0290 meV per magnetic atom more, and along [120], the hardest, 0.1095. The barrier between the first two is K = 0.302 MJ/m³, to within about 0.037 from the k-points and how they are summed. The order has less symmetry than the crystal, and this is for the domain whose spins are reversed by the shortest step along [110] and kept by that along a.", "In meV per magnetic atom, the energy along a less that along c is made of +0.0296 from spin–orbit coupling in second variation with smearing, −0.0061 from removing the smearing and +0.0055 from the dipolar fields between the atoms (without a sample's shape). Half the change in each element's spin–orbit energy is Mo −0.0151, Co +0.0444. That splits what two elements cause together equally between them, and would add up to the first part if second order were exact.", "Orbital moments are means over a site's atoms, projected on orthogonalised (Löwdin) atomic orbitals, in second variation, and positive where parallel to the atom's spin.", "The dipolar part is summed over the spin density of the run without spin–orbit coupling. It leaves out each atom's field on itself, taking an atom to be all the points that lie nearest to it. With touching spheres as the atoms, it would be +0.0054 meV per magnetic atom, in place of +0.0055.", "In its projected form, r²SCAN sees the spin density only along the direction that is being tested, so a tilt of the spins away from that direction has no exchange field. Symmetry lets the spins cant when they lie along some of these directions. The projected form leaves out the energy of that canting, which can exceed the whole anisotropy, and reverse its sign.", "The finest k-mesh has 1,728 points. The directions' energies are summed on it by tetrahedra, which have no smearing but converge more slowly with the k-mesh. The density, the spin and orbital moments and the elements' shares have a Gaussian smearing of 0.1 eV. The PAW data and the cutoff, of 561 eV, are the defaults of the DFT code.", "The remaining notes are on the crystal's structure and ground state.", "In its magnetic order, a distortion strains the crystal by up to 0.9% and shifts atoms by up to 0.01 Å, which is averaged out in the structure that is given."]}, "run_times": {"this_property": ["r²SCAN single point (16 atoms, 216 k-points, spin-polarised): 27 s on 8 vCPUs (Intel Xeon).", "NumPy and SciPy, dipolar sum over the spin density: 7 s on 8 vCPUs (Intel Xeon).", "r²SCAN single point with force-theorem magnetic anisotropy, continued from the converged state (16 atoms, 216 k-points, 1,728-point k-mesh for the non-self-consistent bands, spin-polarised): 8.3 min on 8 vCPUs (Intel Xeon).", "Together these used 71 vCPU-minutes."]}}